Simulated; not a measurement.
{"material": "amorphous SiO₂/largely crystalline HfO₂ with an oxide layer of 50% In and 50% Ti", "family": "dipole layers between amorphous silica and largely crystalline hafnia", "design": {"dopant": "In", "codopant": "Ti", "share": 50}, "added_cations_1e14_per_cm2": {"In": 3.63, "Ti": 3.63}, "method": "Learned potentials made this structure. NEP89 quenched the two films, and PET-MAD relaxed them, and then, with every mass set to 25 u, melted the middle of the stack at 5000 K, held it at 3200 K for 4.5 ps, cooled it to 1400 K in 9 ps and then to 100 K, and relaxed it. r²SCAN at 500 eV (PAW, Γ point, dipole correction) then relaxed it for up to 12 steps, towards 0.12 eV/Å. Atoms tagged 0 stayed where the potentials put them, and those tagged 2 moved as one body. The undoped stacks' and crystalline oxides' values were calculated beforehand in the DFT code, with the same PAW files. A threshold shift is the vacuum step of a blank, which is the same stack with a layer of HfO₂, less this stack's.", "check_against_measurements": "This method missed its check: for six elements, differences between mean shifts were 0.32 V off, where 0.25 was allowed and predicting no change gives 0.44. That supports a large change's direction, and not its size. The other quantities are unchecked. No measured shift was compared for In. Measured with Ti alone, in other stacks: about +0.25 V for 1 nm of its oxide (Maeng et al., Applied Physics Letters 96, 082905, 2010).", "limits": "There is no silicon channel, gate metal or fixed charge, and the layer was put at the interface by hand. The potentials have no explicit long-range electrostatics. PET-MAD's energies favour large dipoles more than r²SCAN's do, so it probably exaggerates differences between layers. The slab's free faces can set its gap. The melt's height is fixed by an assumed volume for each oxide, which the added thickness mostly repeats.", "note": "This is one small glass. Its step scatters from glass to glass by 0.6 to 1.2 V, depending on the layer, so only the mean of many is a prediction. A state's shares are as the DFT code divides it among the atoms, and another division would give other shares.", "zero_of_the_shifts": "The blank only adds HfO₂ to HfO₂, which should shift nothing, yet its vacuum step lies 0.26 ± 0.05 V from that of the stack with no layer, for an unknown cause. So the zero of these shifts is unsure by about that much, and those from the blank were mostly more negative than the measured ones. This layer's mean shift is negative from the blank and positive from the stack with no layer, so the calculation doesn't show which way it moves a threshold.", "threshold_shift_of_all_cells_V": {"mean": -0.048, "standard_error": 0.059, "cells": 126, "mean_from_the_stack_with_no_layer": 0.223}, "r2SCAN": {"vacuum_step_hafnia_less_silica_eV": -1.591, "slab_gap_eV": 3.095, "highest_filled_state_shares": {"O": 0.95, "Si": 0.0, "Hf": 0.03, "In": 0.02, "Ti": 0.0}, "lowest_empty_state_shares": {"O": 0.38, "Si": 0.01, "Hf": 0.03, "In": 0.24, "Ti": 0.34}, "threshold_shift_V": -0.027, "largest_force_left_eV_per_angstrom": 0.058, "dopants": {"In": {"effective_coordination_number": 4.02, "oxygen_bond_angstrom": 2.082, "share_of_its_oxygens_on_Si": 0.2, "share_of_its_oxygens_on_Hf": 0.53}, "Ti": {"effective_coordination_number": 4.3, "oxygen_bond_angstrom": 1.859, "share_of_its_oxygens_on_Si": 0.18, "share_of_its_oxygens_on_Hf": 0.59}}, "Si_O_Si_bridges": 45, "oxygens_on_one_Si": 6, "O_O_bonds": 0}, "structure_from_the_learned_potentials": {"cell_angstrom": [10.5, 10.5, 29.0], "elements": "O O O O Si O Si O O O O O Si O O Si Si Si O Si Si O O O Si O Si O O Si O O O Si O O O O O Si Si O O Si O O O O O Si Si O O O O O O Si Si O Si O O O Si Si O O Si O O Si O O Hf Hf O O O O O O O O O Hf Hf O Hf O Hf Hf Hf Hf O O Hf O Hf O O O O O O O O Hf Hf O Hf Hf Hf O O O Hf O O O O O O Hf O Hf O O O O O O Hf Hf O O O Hf O O O O Hf Hf O O In O O In O Ti O Ti O O O In O Ti In O O O Ti O", "tags": "1011000011011110101110010000111011011111000100010111010000001110010100101121121211222112121112222122121112122222112222212112111112122121111222121111111111111111111111", "positions_angstrom": [[4.093, 7.918, 10.434], [8.443, 6.073, 7.808], [8.057, 6.065, 12.616], [5.056, 10.092, 11.7], [9.724, 2.888, 8.289], [2.887, 0.908, 7.994], [4.263, 3.494, 6.961], [10.034, 6.24, 5.798], [0.754, 8.778, 10.169], [1.906, 7.044, 14.706], [4.219, 4.968, 6.295], [9.862, 6.561, 10.267], [3.571, 1.767, 9.206], [4.215, 5.274, 10.39], [3.101, 0.899, 13.152], [7.697, 0.242, 5.819], [2.756, 2.104, 12.166], [8.454, 5.959, 6.175], [6.94, 1.486, 11.126], [4.341, 4.79, 11.921], [7.334, 7.439, 13.166], [3.634, 6.554, 8.156], [2.22, 6.694, 5.992], [1.28, 2.665, 12.651], [1.938, 1.7, 6.907], [7.77, 4.581, 5.584], [6.352, 8.117, 6.078], [4.83, 7.526, 5.934], [7.645, 5.264, 10.085], [5.925, 0.363, 10.583], [8.352, 3.55, 11.805], [3.028, 2.708, 6.205], [8.92, 8.83, 8.941], [9.011, 5.602, 9.257], [8.655, 2.882, 7.102], [9.103, 2.059, 9.588], [6.014, 7.704, 12.222], [4.913, 1.465, 16.33], [2.67, 1.775, 10.556], [8.432, 2.091, 11.078], [7.491, 9.409, 8.462], [9.236, 10.458, 5.375], [0.541, 7.594, 7.893], [0.77, 7.217, 10.727], [6.641, 9.567, 5.346], [3.904, 3.24, 8.554], [10.012, 4.357, 8.924], [6.752, 9.729, 9.826], [6.643, 8.289, 7.661], [3.507, 6.566, 9.74], [7.465, 4.911, 11.668], [3.485, 8.377, 12.958], [7.672, 0.173, 7.453], [3.474, 5.807, 12.871], [0.144, 10.117, 7.66], [0.609, 8.67, 5.492], [5.844, 3.1, 6.79], [0.024, 8.908, 8.741], [0.727, 7.261, 6.292], [7.322, 1.73, 5.267], [2.506, 7.086, 13.215], [5.934, 4.743, 12.159], [1.939, 6.376, 10.032], [1.306, 0.767, 5.735], [0.179, 10.134, 6.03], [4.681, 8.523, 11.838], [0.671, 2.4, 7.708], [1.149, 7.212, 12.298], [3.73, 6.478, 6.559], [7.495, 7.1, 5.532], [3.818, 3.316, 12.255], [7.357, 3.101, 6.173], [7.614, 4.951, 19.25], [2.317, 3.951, 17.766], [7.487, 7.111, 23.305], [1.149, 3.741, 19.583], [10.382, 8.865, 20.114], [8.634, 1.861, 23.733], [6.717, 3.697, 14.569], [8.961, 3.612, 21.92], [7.6, 1.916, 19.689], [2.401, 8.833, 19.598], [3.384, 5.357, 23.731], [0.987, 3.608, 21.727], [0.948, 8.86, 23.686], [1.447, 0.227, 19.623], [9.133, 1.712, 18.46], [8.636, 8.859, 23.733], [6.246, 3.515, 19.668], [6.235, 3.613, 21.72], [3.752, 8.881, 17.971], [3.516, 2.141, 17.689], [1.316, 7.124, 19.671], [7.487, 3.611, 23.307], [3.39, 8.864, 23.73], [6.194, 8.862, 23.674], [4.826, 8.863, 22.2], [10.29, 5.371, 19.975], [10.078, 8.862, 22.211], [3.389, 1.862, 23.729], [0.343, 0.317, 14.309], [3.706, 3.611, 21.912], [7.946, 7.24, 18.11], [10.463, 7.219, 18.195], [2.325, 2.116, 19.57], [3.71, 7.112, 21.92], [7.694, 2.255, 16.918], [4.826, 1.863, 22.2], [7.49, 0.11, 23.306], [0.945, 1.863, 23.688], [10.078, 1.862, 22.212], [2.24, 3.61, 23.31], [6.4, 0.009, 19.624], [10.49, 0.165, 18.213], [8.959, 7.114, 21.915], [6.19, 5.362, 23.677], [2.24, 7.111, 23.311], [6.236, 7.11, 21.718], [0.989, 7.114, 21.726], [5.159, 5.409, 20.035], [3.71, 0.114, 21.913], [2.404, 5.408, 19.798], [10.159, 8.549, 16.192], [2.244, 0.111, 23.312], [0.262, 5.619, 16.329], [6.426, 7.174, 19.564], [4.903, 3.604, 18.189], [10.355, 1.934, 20.101], [5.124, 1.709, 20.046], [0.942, 5.366, 23.678], [2.435, 7.054, 17.719], [8.632, 5.364, 23.73], [4.823, 5.361, 22.202], [3.869, 5.434, 18.166], [6.194, 1.864, 23.674], [5.563, 9.969, 17.79], [7.67, 8.893, 19.921], [9.139, 5.569, 18.087], [5.114, 8.861, 20.068], [8.962, 0.111, 21.92], [0.988, 0.11, 21.731], [6.237, 0.11, 21.72], [9.174, 8.88, 18.484], [10.074, 5.364, 22.206], [5.04, 7.17, 18.103], [10.125, 3.496, 17.949], [6.014, 5.537, 15.403], [2.152, 2.006, 16.088], [7.951, 0.022, 17.986], [0.948, 3.682, 16.158], [6.816, 7.21, 14.677], [10.404, 1.84, 13.437], [9.326, 1.237, 12.135], [8.088, 3.454, 15.563], [4.976, 1.076, 9.516], [9.833, 3.006, 14.826], [7.422, 0.033, 15.189], [9.154, 9.507, 14.679], [8.428, 8.605, 13.062], [1.074, 7.294, 16.314], [2.522, 0.244, 14.972], [2.838, 9.148, 16.178], [8.02, 5.024, 16.441], [4.238, 5.312, 16.216], [6.539, 0.658, 16.568], [3.025, 0.27, 18.26]]}, "structure_after_r2SCAN": {"cell_angstrom": [10.5, 10.5, 29.0], "elements": "O O O O Si O Si O O O O O Si O O Si Si Si O Si Si O O O Si O Si O O Si O O O Si O O O O O Si Si O O Si O O O O O Si Si O O O O O O Si Si O Si O O O Si Si O O Si O O Si O O Hf Hf O O O O O O O O O Hf Hf O Hf O Hf Hf Hf Hf O O Hf O Hf O O O O O O O O Hf Hf O Hf Hf Hf O O O Hf O O O O O O Hf O Hf O O O O O O Hf Hf O O O Hf O O O O Hf Hf O O In O O In O Ti O Ti O O O In O Ti In O O O Ti O", "tags": "1011000011011110101110010000111011011111000100010111010000001110010100101121121211222112121112222122121112122222112222212112111112122121111222121111111111111111111111", "positions_angstrom": [[4.238, 7.907, 10.383], [8.443, 6.073, 7.808], [8.161, 6.138, 12.588], [5.075, 10.142, 11.643], [9.724, 2.888, 8.289], [2.887, 0.908, 7.994], [4.263, 3.494, 6.961], [10.034, 6.24, 5.798], [0.764, 8.804, 10.167], [2.111, 7.113, 14.682], [4.219, 4.968, 6.295], [9.927, 6.559, 10.261], [3.626, 1.751, 9.18], [4.266, 5.256, 10.365], [3.199, 0.907, 13.18], [7.697, 0.242, 5.819], [2.894, 2.082, 12.15], [8.454, 5.959, 6.175], [6.979, 1.523, 11.148], [4.411, 4.783, 11.897], [7.542, 7.589, 13.05], [3.634, 6.554, 8.156], [2.22, 6.694, 5.992], [1.432, 2.717, 12.57], [1.938, 1.7, 6.907], [7.77, 4.581, 5.584], [6.352, 8.117, 6.078], [4.83, 7.526, 5.934], [7.671, 5.331, 10.086], [5.977, 0.414, 10.555], [8.396, 3.609, 11.786], [3.028, 2.708, 6.205], [8.92, 8.807, 8.924], [9.041, 5.625, 9.251], [8.655, 2.882, 7.102], [9.11, 2.066, 9.588], [6.173, 7.817, 12.179], [5.322, 1.751, 16.271], [2.784, 1.702, 10.56], [8.469, 2.136, 11.089], [7.491, 9.409, 8.462], [9.236, 10.458, 5.375], [0.541, 7.594, 7.893], [0.812, 7.253, 10.741], [6.641, 9.567, 5.346], [3.904, 3.24, 8.554], [10.012, 4.357, 8.924], [6.803, 9.753, 9.843], [6.643, 8.289, 7.661], [3.575, 6.568, 9.738], [7.523, 4.982, 11.668], [3.618, 8.344, 12.886], [7.672, 0.173, 7.453], [3.469, 5.753, 12.822], [0.144, 10.117, 7.66], [0.609, 8.67, 5.492], [5.844, 3.1, 6.79], [0.024, 8.908, 8.741], [0.727, 7.261, 6.292], [7.322, 1.73, 5.267], [2.603, 7.098, 13.161], [5.996, 4.849, 12.17], [2.014, 6.436, 10.078], [1.306, 0.767, 5.735], [0.179, 10.134, 6.03], [4.797, 8.553, 11.776], [0.671, 2.4, 7.708], [1.202, 7.266, 12.316], [3.73, 6.478, 6.559], [7.495, 7.1, 5.532], [3.986, 3.272, 12.205], [7.357, 3.101, 6.173], [8.076, 5.086, 19.116], [2.711, 4.204, 17.675], [7.914, 7.376, 23.216], [1.558, 3.976, 19.487], [10.789, 9.158, 20.028], [9.062, 2.126, 23.644], [7.048, 3.978, 14.512], [9.388, 3.878, 21.831], [8.004, 2.156, 19.597], [2.806, 9.1, 19.545], [3.812, 5.623, 23.642], [1.414, 3.874, 21.639], [1.375, 9.126, 23.597], [1.82, 0.482, 19.52], [9.518, 1.972, 18.353], [9.063, 9.124, 23.645], [6.664, 3.773, 19.578], [6.662, 3.878, 21.632], [4.091, 9.108, 17.926], [3.897, 2.394, 17.578], [1.723, 7.36, 19.59], [7.914, 3.876, 23.218], [3.818, 9.13, 23.641], [6.621, 9.128, 23.586], [5.254, 9.128, 22.111], [10.722, 5.655, 19.863], [10.505, 9.127, 22.122], [3.817, 2.127, 23.64], [0.446, 0.52, 14.31], [4.133, 3.876, 21.824], [8.345, 7.48, 18.09], [10.871, 7.552, 18.116], [2.737, 2.353, 19.468], [4.138, 7.377, 21.831], [8.099, 2.479, 16.788], [5.253, 2.128, 22.111], [7.917, 0.375, 23.218], [1.373, 2.128, 23.599], [10.505, 2.127, 22.123], [2.667, 3.875, 23.221], [6.782, 0.289, 19.521], [10.87, 0.418, 18.099], [9.386, 7.38, 21.826], [6.617, 5.627, 23.588], [2.667, 7.376, 23.222], [6.664, 7.375, 21.63], [1.416, 7.379, 21.638], [5.599, 5.683, 19.943], [4.137, 0.379, 21.824], [2.815, 5.636, 19.746], [10.41, 8.762, 16.08], [2.672, 0.376, 23.223], [0.618, 5.872, 16.388], [6.802, 7.469, 19.482], [5.285, 3.853, 18.126], [10.765, 2.174, 20.002], [5.527, 1.952, 19.953], [1.369, 5.631, 23.59], [2.834, 7.277, 17.712], [9.059, 5.629, 23.641], [5.251, 5.626, 22.113], [4.264, 5.675, 18.106], [6.621, 2.129, 23.585], [5.916, 10.204, 17.701], [8.059, 9.18, 19.847], [9.572, 5.839, 17.986], [5.5, 9.121, 19.973], [9.39, 0.376, 21.832], [1.416, 0.375, 21.642], [6.665, 0.376, 21.632], [9.547, 9.156, 18.413], [10.501, 5.63, 22.117], [5.432, 7.432, 18.01], [10.527, 3.727, 17.864], [6.379, 5.818, 15.386], [2.478, 2.251, 16.017], [8.312, 0.278, 17.887], [1.32, 3.98, 16.048], [7.146, 7.5, 14.62], [10.521, 2.018, 13.39], [9.408, 1.333, 12.145], [8.434, 3.75, 15.488], [5.07, 1.109, 9.435], [10.154, 3.3, 14.735], [7.679, 0.207, 15.054], [9.326, 9.571, 14.534], [8.667, 8.718, 12.85], [1.431, 7.642, 16.292], [2.516, 0.398, 15.017], [2.85, 9.254, 16.197], [8.367, 5.312, 16.379], [4.584, 5.572, 16.148], [6.902, 0.883, 16.468], [3.368, 0.505, 18.081]]}, "run_times": ["melt and quench of 2 cells with the learned potential PET-MAD, 64 runs (166 atoms): 2,006 to 6,057 s each on 4 vCPUs (AMD EPYC, Intel Xeon).", "r²SCAN relaxation, 127 runs (166 atoms): 87 to 971 s each on 16 vCPUs (AMD EPYC, Intel Xeon).", "HSE06 single point, 4 runs (166 atoms): 554 to 1,938 s each on 16 vCPUs (AMD EPYC, Intel Xeon)."]}